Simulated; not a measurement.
{"formula": "ZrSnSb", "space_group": "P4/nmm", "property": "orbital make-up of the electronic states", "method": {"name": "r²SCAN, with Löwdin's projections of the states", "program": "our DFT code", "known_error": "In our tests on 61 crystals, our DFT code and VASP agreed within 0.05 eV on a centre and 1 point on a share nine times in ten, but another choice of orbitals often changes a share by 10 to 60% of itself, and typically moves a centre by 0.1 eV, or by 0.3 for an early metal's d and 0.7 for a metal's p."}, "notes": ["Our DFT code projects the states on free atoms' orbitals, made orthogonal by Löwdin's method, and our own script averages over energy, so counts and shares are approximate.", "A shell's centre is the mean energy of the middle 80% of its filled states, over all its element's atoms, and its marks are the means around their 10% and 90% points. Its count includes its share of the bonds, so a formally empty shell has one too.", "Energies are from the Fermi level, and states are counted down to −17 eV. A shell may have gaps between its marks, so its centre is a mean and needn't be a level. Weight in a distant band can pull a mark far out, and the centre too.", "Densities of states are of both spins, and are converged to about 5%, except beside narrow peaks and in dips. Those at the Fermi level are averaged over about 0.1 eV, so beside a steep edge they take in its tail.", "The rest of the states lies in shells that aren't named, such as most elements' outer s, or in no orbital, as between the atoms. Most metals' empty p shells aren't projected on, so their neighbours' counts and shares take in part of that weight.", "These states are calculated without spin–orbit coupling, which would split Sb 5p and Sn 5p."], "structure": {"origin_choice": 2, "cell": {"a": 4.032, "c": 8.854}, "sites": [["Zr", "2c", 0.25, 0.25, 0.2669], ["Sn", "2a", 0.75, 0.25, 0], ["Sb", "2c", 0.25, 0.25, 0.6165]], "relaxed_in": "r²SCAN", "starting_structure": "a calculated one from the Alexandria database"}, "values": {"filled_shells": {"Zr 4d": {"electrons_per_atom": 3.2, "centre_eV": -1.83, "lower_mark_eV": -6.1, "upper_mark_eV": -0.4}, "Sn 5s": {"electrons_per_atom": 1.3, "centre_eV": -7.64, "lower_mark_eV": -10.6, "upper_mark_eV": -3.1}, "Sn 5p": {"electrons_per_atom": 2.7, "centre_eV": null, "lower_mark_eV": null, "upper_mark_eV": -0.8}, "Sb 5s": {"electrons_per_atom": 1.6, "centre_eV": -9.06, "lower_mark_eV": -10.4, "upper_mark_eV": -6.4}, "Sb 5p": {"electrons_per_atom": 3.5, "centre_eV": -2.42, "lower_mark_eV": -4.7, "upper_mark_eV": -0.8}}, "states_at_the_fermi_level_per_eV_per_atom": 0.37, "mean_states_per_eV_per_atom_in_ranges_from_the_fermi_level": {"−1.5 to 0 eV": 0.75, "−0.3 to 0 eV": 0.43, "0 to 0.3 eV": 0.34, "0 to 1.5 eV": 0.3}, "shares_at_the_fermi_level_percent": {"Zr 4d": 51, "Sb 5p": 24, "Sn 5p": 17, "Sn 5s": 2, "Sb 5s": 1, "the rest": 4}, "states_at_the_fermi_level_per_eV_per_atom_of_its_element": {"Zr 4d": 0.57, "Sn 5s": 0.026, "Sn 5p": 0.19, "Sb 5s": 0.01, "Sb 5p": 0.27}}, "ground_state": {"method": "r²SCAN", "program": "our DFT code", "energy_above_hull_meV_per_atom": 2, "magnetic_order": "none"}, "notes_on_the_results": {"notes": ["Part of Sn 5p lies far down, among the s bands, which pull its lower mark down to −8.3 eV, and can pull its centre too, which comes out at −3.23 eV, so neither is given as a value.", "Within 1.5 eV of the Fermi level the density of states, per eV and atom and averaged over about 0.1 eV, is highest (1.16) at the lower end of that range. Within 1.5 eV of the Fermi level it is lowest (0.23) at +1.45 eV."]}, "run_times": {"this_property": ["Our DFT code, r²SCAN single point with density of states (6 atoms, 324 k-points, 2,048-point k-mesh for the density of states): 32 s on 4 vCPUs (AMD EPYC)."]}}